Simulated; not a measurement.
{"material": "amorphous Al₅₆Si₃₄Y₁₀ oxide", "nominal_atomic_percent": {"Al": 20.97, "O": 62.55, "Si": 12.73, "Y": 3.75}, "how_its_cells_were_made": "The learned potential PET-MAD-S 1.6 cooled 6 melts of about 102 atoms (starting temperature 3800 to 4200 K) at 83 to 92 K/ps, with its pressure corrected to DFT's, to 45% of their starting temperature, and then to 300 K in a few ps. VASP, in r²SCAN+rVV10 without spin, then relaxed each glass's atoms and volume at 0 K. Springs kept the hot anions from pairing. So fast a quench leaves more disorder than a real glass has, and the composition may really crystallise or unmix.", "cells": 6, "density": {"method": "The volume that VASP's r²SCAN+rVV10 gave after the learned potential's quench.", "known_error": "It was 4% from the measured density (root mean square) in 45 oxide glasses and dense films.", "g_per_cm3": 3.1}, "thermal_conductivity": {"method": "Calculated by the harmonic theory of Allen and Feldman, in r²SCAN+rVV10 without spin, by our plane-wave PAW DFT code. That relaxed each cell's atoms again at its volume, to 0.003 eV/Å, and found its force constants by perturbation theory, at 500 eV and Γ. They were interpolated to 4×4×4 wavevectors, with the long-ranged forces of the Born charges. A mode's diffusivity sums its couplings to the others by the heat flux, and we gave that sum's delta function a Gaussian's standard deviation of 1.4 to 1.5 meV, which is four spacings of the lower half of the modes. The modes have Bose–Einstein statistics, and the structure is frozen at every temperature. Anharmonicity, the long free paths of sound waves, any electrons' heat and a film's interfaces are left out.", "known_error": "It usually reads low, and it failed its check on films. For about 55 bulk oxide glasses at room temperature, it gave a median 0.8 of the measured value, and 0.65 to 1.1 for eight in ten. About a quarter of those were measured as diffusivities, which we multiplied by our own heat capacities. For 19 oxide and nitride films the median was 0.8 too, but that range was 0.5 to 1.6, and it predicted the changes between one laboratory's films no better than assuming none. In–Zn and In–Ga–Zn oxides read 0.45 to 0.75, and no oxide of Hf or Zr could be checked. Other temperatures are nearly unchecked, and the cold values can be much lower still, as Si₃N₄'s was at 100 K.", "numerical_tests": "In tests on three to fourteen oxide cells each, other k-points, a higher cutoff or HSE06 moved the value at 300 K by under 2%. Twice the atoms moved Al₂O₃'s by 2%, and SiO₂'s by −1 ± 8%. VASP's force constants, with our own sum, agreed within 3% in two cells.", "cautions": ["Some of these results are doubtful; see the notes after them."], "at_300_k_w_per_m_k": 1.05, "its_standard_error_over_the_cells": 0.03, "by_cell_at_300_k_w_per_m_k": {"1": 0.977, "2": 1.04, "3": 1.12, "4": 0.952, "5": 1.09, "6": 1.12}, "thermal_diffusivity_at_300_k_mm2_per_s": 0.482, "by_temperature_w_per_m_k": {"100 K": 0.463, "150 K": 0.683, "200 K": 0.844, "250 K": 0.961, "300 K": 1.05, "400 K": 1.16, "500 K": 1.23, "600 K": 1.27}, "notes_on_the_results": {"cautions": ["In cell 5, some interpolated modes away from Γ are imaginary, and are left out."]}}, "minimum_thermal_conductivity": {"method": "Cahill and Pohl's formula, for comparison, with the speeds of sound from Voigt's averages of VASP's r²SCAN+rVV10 elastic constants. For those a learned potential proposed how the ions follow a strain.", "known_error": "For about 75 oxides and nitrides, the value at 300 K was a median 1.0 times the measured one, and 0.7 to 1.6 for eight in ten. Such cells' Young's moduli average about a fifth under the measured ones, so the speeds are probably a tenth low.", "longitudinal_and_transverse_speeds_km_per_s": [6.63, 3.71], "at_300_k_w_per_m_k": 1.2, "at_high_temperature_w_per_m_k": 1.5}, "thermodynamics": {"method": "Our harmonic sums over the same r²SCAN+rVV10 modes of our DFT code, at constant volume.", "known_error": "They weren't checked against measurements. They leave out anharmonicity, expansion, the glass transition and the configurational entropy.", "heat_capacity_j_per_g_k": {"100 K": 0.232, "150 K": 0.382, "200 K": 0.511, "250 K": 0.617, "300 K": 0.703, "400 K": 0.826, "500 K": 0.904, "600 K": 0.955}, "vibrational_entropy_at_300_k_j_per_k_and_mole_of_atoms": 14.2, "zero_point_energy_mev_per_atom": 93.4}, "vibrations": {"method": "Our sums over the same harmonic r²SCAN+rVV10 modes and Allen–Feldman diffusivities of our DFT code, with the cells pooled. A participation ratio is 1 where all atoms share a mode's energy equally.", "known_error": "They weren't checked against measurements. In four cells of various glasses, VASP's wavenumbers agreed within about 5 cm⁻¹ (root mean square). So small a cell describes the lowest band poorly, and overstates a localised mode's participation ratio.", "columns": ["per cent of the modes", "their mean diffusivity in mm²/s", "per cent of the conductivity at 300 K", "their mean participation ratio at Γ", "per cent of the infrared intensity at Γ, by the Born charges of every cell"], "by_wavenumber_per_cm": {"0 to 100": [4.0, 0.978, 12.7, 0.28, 0.4], "100 to 200": [12.6, 0.639, 25.2, 0.43, 2.0], "200 to 300": [13.9, 0.543, 22.0, 0.47, 3.9], "300 to 400": [13.6, 0.46, 16.4, 0.47, 7.3], "400 to 500": [11.8, 0.372, 9.9, 0.45, 10.9], "500 to 600": [9.2, 0.319, 5.6, 0.38, 9.5], "600 to 700": [8.5, 0.297, 3.9, 0.34, 11.3], "700 to 800": [7.7, 0.225, 2.1, 0.26, 12.5], "800 to 900": [5.5, 0.179, 0.9, 0.15, 13.1], "900 to 1000": [5.1, 0.155, 0.6, 0.12, 9.6], "1000 to 1100": [5.0, 0.165, 0.4, 0.11, 11.8], "1100 to 1200": [2.9, 0.221, 0.3, 0.07, 7.4], "1200 to 1300": [0.1, 0.131, 0.0, 0.03, 0.3]}}, "dielectric_response": {"method": "Perturbation theory in r²SCAN+rVV10 by our DFT code, on a shifted 2×2×2 mesh, with the ions' part from the harmonic modes at Γ. One soft mode can dominate that part in a cell, so these are medians over every cell.", "known_error": "These weren't themselves checked against measurements. In 356 oxide cells both constants were a median 2% above those of a method in VASP, whose static constant erred by about 25% against measured oxides. That one was 1.6 to 1.8 times too high for five of nine films with much La or Zr, and only 0.4 to 0.6 of the four highest measured constants, those of Nb₂O₅, SrTa₂O₆, LaLuO₃ and a bismuth borate.", "electronic_dielectric_constant": 2.72, "static_dielectric_constant": 7.63, "mean_born_charges_e": {"Al": 2.75, "O": -1.79, "Si": 3.2, "Y": 3.56}}, "run_times": ["r²SCAN+rVV10 relaxation, perturbation theory with a field and Allen–Feldman sums in our DFT code, 6 runs (99 to 104 atoms): 352 to 433 s each on 16 vCPUs (AMD EPYC)."]}